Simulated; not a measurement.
{"formula": "Ni2HfGa", "space_group": "Fm-3m", "property": "relaxed structure and ground state", "method": {"name": "PBE0", "program": "dft", "in_general": "The crystal is relaxed with density functional theory in a plane-wave PAW code, using PBE0, a hybrid functional with a quarter of exact exchange, with spin. DFT starts from a learned potential's guess (PET-MAD or PET-OMat) where that lies near the starting structure, and from the starting structure too where the guess goes far. A few collinear magnetic orders are tried wherever a moment survives, and the relaxation keeps the starting symmetry unless such an order lowers it. All this is at 0 K, for perfectly ordered crystals, without zero-point energy, spin–orbit coupling, a Hubbard U or long-range dispersion forces. Here r²SCAN relaxes each crystal first and searches its magnetic orders. PBE0 then relaxes it again on a coarser k-mesh, and its energy is corrected to the usual mesh by the change that r²SCAN shows between the two. In HSE06, where we tested it, that leaves an error of about 2 meV per atom in an insulator, and up to 20 in a metal. Where both functionals give a crystal no moments and a gap of over 0.15 eV, and r²SCAN shows that the coarser mesh displaces its structure, that is corrected in the same way.", "caveats": ["Elemental Ni's magnetic order and energy are in doubt, since its d orbitals have several states. In our tests in HSE06, a ferromagnet of lower symmetry lay 0.05 eV per atom below the cubic one that was compared."]}, "notes": ["PBE0 began from r²SCAN's result, and ran on a coarser k-mesh. Its energy is corrected to the usual mesh by the change that r²SCAN shows between the two, which in a metal leaves it uncertain by 5 to 20 meV per atom.", "Elemental Ni's magnetic order and energy are in doubt, since its d orbitals have several states. In our tests in HSE06, a ferromagnet of lower symmetry lay 0.05 eV per atom below the cubic one that was compared."], "values": {"volume_Å3_per_atom": 13.77, "density_g_per_cm3": 11.02, "formation_energy_eV_per_atom": -0.58, "band_gap_eV": 0.0, "magnetic_order": "ferromagnetic", "net_spin_moment_μB_per_formula_unit": 0.21, "largest_atomic_spin_moment_μB": 0.09}, "structure": {"cell": {"a": 6.039}, "sites": [["Ni", "8c", 0.25, 0.25, 0.25], ["Hf", "4a", 0, 0, 0], ["Ga", "4b", 0.5, 0.5, 0.5]], "relaxed_in": "PBE0", "starting_structure": "a measured one from the Crystallography Open Database", "before_relaxation": {"space_group": "Fm-3m", "cell": {"a": 6.045}, "sites": [["Ni", "8c", 0.25, 0.25, 0.25], ["Hf", "4a", 0, 0, 0], ["Ga", "4b", 0.5, 0.5, 0.5]]}}, "measured": ["Measured at an unlisted temperature: a = 6.045 Å (Materials Letters 1, 90, 1983; COD 1523077). The relaxed volume is 0.3% smaller."], "notes_on_the_results": {"notes": ["Relaxed Ni₂HfGa: space group Fm-3m, 4 atoms in the primitive cell, 13.77 Å³ per atom, 11.02 g/cm³", "Neighbours: Ni has 4 Hf at 2.62 Å, 4 Ga at 2.62 Å and 6 Ni at 3.02 Å. Hf has 8 Ni at 2.62 Å and 6 Ga at 3.02 Å. Ga has 8 Ni at 2.62 Å and 6 Hf at 3.02 Å.", "Formation energy: −0.580 eV per atom, from fcc Ni (space group Fm-3m, antiferromagnetic in the lowest state that our search found in PBE0, unlike the real metal), hcp Hf (space group P6_3/mmc) and α-Ga (space group Cmce).", "Magnetism: ferromagnetic, with a net moment of 0.21 μB per formula unit (μ₀M = 0.045 T). The moments within atomic spheres, whose radii are about 0.4 of each atom's shortest bond and so grow with it, are Ni 0.09 μB. r²SCAN gives smaller moments or none. These came from a start with parallel high spins in PBE0, which ended 4 meV per atom below its run from r²SCAN's state, before any atom moved. Opposed spins of that size weren't tried, so they may lie lower.", "r²SCAN had relaxed the crystal to 13.66 Å³ per atom.", "Band gap (PBE0): none, so it is a metal."]}, "run_times": {"this_calculation": ["r²SCAN single point, 21 runs: from 4 s (4 atoms, 8×8×8 k-mesh, light settings) to 27 s (8 atoms, 256 k-points, spin-polarised, light settings) on 4 vCPUs, summing to 3.6 min.", "r²SCAN relaxation, 2 runs (4 atoms, 4 steps): 7 s (9×9×9 k-mesh) and 13 s (16×16×16 k-mesh) on 4 vCPUs (AMD EPYC).", "PBE0 single point, 3 runs (4 atoms, 432 k-points): from 75 s to 1.9 min (spin-polarised) on 16 vCPUs, summing to 4.9 min.", "PBE0 relaxation, 2 runs (4 atoms, 432 k-points, 4 steps): 72 s and 10 min (spin-polarised) on 16 vCPUs.", "Together these used 4.5 vCPU-hours."]}}